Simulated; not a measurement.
{"formula": "Ag2HgGeTe2S2", "space_group": "Fmm2", "property": "lattice thermal conductivity", "of": {"temperature_K": 300}, "method": {"name": "harmonic phonons by finite displacements in r²SCAN+rVV10", "program": "Our DFT code for the forces and phonopy 4.13 for the interpolation, with our own scripts for the force constants and sums", "known_error": "In our tests of r²SCAN, 11 of 136 crystals with a measured structure had an imaginary mode, and in 7 crystals whose lowest mode was at 20i to 73i cm⁻¹, VASP's lay within 9 cm⁻¹ of it."}, "notes": ["The electrons are smeared by 0.15 eV, which weakens any anomaly that comes from the Fermi surface.", "In a metal an imaginary mode can depend on the functional: in our test on a compound without moments, one of about 70i cm⁻¹ in r²SCAN was a real 75 in PBEsol.", "The k-points can move a metal's low modes far: in our tests a denser mesh raised one by half in one metal, and made a large imaginary one real in another.", "The values leave out spin–orbit coupling.", "The remaining notes are on the crystal's structure and ground state.", "r²SCAN+rVV10 puts Cu's and Ag's filled d levels too high, so such a compound's gap is typically 0.6 to 1.1 eV too narrow, and can close."], "values": {"conductivity_W_per_m_K": null}, "structure": {"cell": {"a": 8.329, "b": 8.748, "c": 11.895}, "sites": [["Ag", "8b", 0.25, 0.25, 0], ["Hg", "4a", 0, 0, 0.2274], ["Ge", "4a", 0, 0, 0.7073], ["Te", "8c", 0, 0.2281, 0.8454], ["S", "8d", 0.2225, 0, 0.6]], "relaxed_in": "r²SCAN+rVV10", "starting_structure": "a calculated one from the Open Quantum Materials Database"}, "ground_state": {"method": "r²SCAN+rVV10", "program": "our DFT code", "energy_above_hull_meV_per_atom": 71, "magnetic_order": "none"}, "notes_on_the_results": {"notes": ["No conductivity was calculated, since the Boltzmann equation needs every phonon to be real.", "There are imaginary modes at 3 of the 5 wavevectors that were calculated. The lowest calculated mode is 19i cm⁻¹ at Γ. It has 59% of its kinetic energy on Hg, 22% on Ag and 15% on Te, and moves the atoms mostly along a. Hg moves furthest. So the crystal, as calculated, would probably distort at 0 K, unless zero-point motion prevents it. Heat can make such a structure stable, which harmonic phonons can't show."]}, "run_times": {"this_property": ["Our DFT code, r²SCAN+rVV10 single point, 101 runs: from 17 s (8 atoms, 8×8×8 k-mesh) to 2.3 min (16 atoms, 480 k-points) on 16 vCPUs, summing to 2.0 h.", "phonopy, phonon spectrum and thermal properties from given force constants (8 atoms): 1 s on 4 vCPUs (Intel Xeon).", "phonopy, phonon density of states from given force constants (8 atoms): 1 s on 4 vCPUs (Intel Xeon).", "Together these used 32 vCPU-hours."]}}